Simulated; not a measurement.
{"formula": "SrPd6Al12", "space_group": "R-3m", "property": "plasma frequency and Fermi velocity", "method": {"name": "r²SCAN", "program": "The DFT code and BoltzTraP2 26.3.1", "known_error": "In our tests on 28 metals, its plasma frequencies missed the measured ones by 13% in the median and were mostly too high, most of all in the magnets Fe and FeSn, at 1.7 and 2.6 times the measured."}, "notes": ["BoltzTraP2 interpolated the bands from 4237 irreducible k-points. The sums over the Fermi surface are at 300 K, without spin–orbit coupling. The plasma frequency is Drude's, unscreened. All electrons are taken to have one mean free path λ, which isn't calculated. Correlations that make electrons heavier are left out."], "values": {"plasma_frequency_eV": 2.09, "rms_fermi_velocity_1e5_m_per_s": 3.95, "resistivity_times_mean_free_path_1e-16_ohm_m2": 49.6, "lowest_plasma_frequency_eV": 1.96, "highest_plasma_frequency_eV": 2.32, "resistivity_times_mean_free_path_along_best_axis_1e-16_ohm_m2": 38.8, "resistivity_times_mean_free_path_along_worst_axis_1e-16_ohm_m2": 57.5}, "structure": {"cell": {"a": 11.363, "c": 8.753}, "sites": [["Sr", "3a", 0, 0, 0], ["Pd", "18h", 0.1419, 0.8581, 0.5811], ["Al", "18g", 0.3835, 0, 0.5], ["Al", "18h", 0.0866, 0.9134, 0.3222]], "relaxed_in": "r²SCAN", "starting_structure": "a calculated one from the Alexandria database"}, "ground_state": {"method": "r²SCAN", "program": "dft", "energy_above_hull_meV_per_atom": 72, "magnetic_order": "none"}, "notes_on_the_results": {"notes": ["The plasma frequency is 1.96 eV in the ab plane and 2.32 along c, with a root mean square of 2.09. On their own k-mesh, these sums have 0.18 states per eV and atom at the Fermi level.", "The resistivity times λ is 57.5 × 10⁻¹⁶ Ω m² in the ab plane and 38.8 along c, with a harmonic mean of 49.6."]}, "run_times": {"this_property": ["r²SCAN single point with band energies, 16 runs (19 atoms, 175 k-points): from 12 s (bands at 34 k-points) to 2.9 min (bands at 848 k-points) on 16 vCPUs (Intel Xeon), summing to 20 min.", "BoltzTraP2, band interpolation and Boltzmann transport, 5 runs (19 atoms, 5 bands): from 3 s (34 irreducible k-points) to 10 s (1,335 irreducible k-points) on 4 vCPUs (Intel Xeon), summing to 24 s.", "BoltzTraP2, band interpolation and Boltzmann transport (19 atoms, 5 bands, 4,237 irreducible k-points): 63 s on 32 vCPUs (Intel Xeon).", "Together these used 5.8 vCPU-hours."]}}